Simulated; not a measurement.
{"formula": "SrMgAl2Ge2", "space_group": "P-3m1", "property": "relaxed structure and formation energy", "method": {"name": "r²SCAN", "program": "dft", "known_error": "On alloys and other crystals with few anions or none in our tests, it missed measured formation enthalpies by 0.05 eV per atom and volumes by 1.5% on average. Its competing phases and elements may have used any of our builds. Put on one zero, their energies agreed within 0.13 meV per atom in nine of ten, but about one magnetic run in fifty ended in another state."}, "notes": ["A learned potential took the relaxation's first steps, and DFT finished it. No distortion of lower symmetry was looked for, except any that an order of spins or orbitals brings, so the crystal may be unstable against one.", "The hull is built from a list of measured and predicted phases of these elements, in the same method. Most of those were relaxed by a learned potential and then loosely by DFT, which in a few left the potential's cell as it was.", "The states at the Fermi level are averaged over about 0.1 eV.", "The formation energy is relative to fcc Sr (ferromagnetic in r²SCAN, unlike the real metal; the moments lower that metal by about 8 meV per Sr atom), hcp Mg, fcc Al and diamond Ge.", "Our list of phases has no other structure of this formula, so none was compared."], "structure": {"cell": {"a": 4.6, "c": 7.072}, "sites": [["Sr", "1a", 0, 0, 0], ["Mg", "1b", 0, 0, 0.5], ["Al", "2d", "1/3", "2/3", 0.3445], ["Ge", "2d", "1/3", "2/3", 0.7175]], "relaxed_in": "r²SCAN", "before_relaxation": {"source": "a calculated one from the Alexandria database", "space_group": "P-3m1", "cell": {"a": 4.641, "c": 7.059}, "sites": [["Sr", "1a", 0, 0, 0], ["Mg", "1b", 0, 0, 0.5], ["Al", "2d", "1/3", "2/3", 0.3403], ["Ge", "2d", "1/3", "2/3", 0.7199]]}}, "values": {"formation_energy_eV_per_atom": -0.301, "energy_above_hull_meV_per_atom": 142, "cohesive_energy_eV_per_atom": 3.38, "band_gap_eV": 0.0, "states_at_fermi_level_per_eV_per_atom": 0.3, "unenhanced_sommerfeld_coefficient_mJ_per_K2_per_mol_of_atoms": 0.7, "density_g_per_cm3": 3.99, "volume_Å3_per_atom": 21.6, "magnetic_order": "none", "dimensions_of_bonding": 3, "is_polar": false, "nearest_neighbours_Å": {"Al–Ge": 2.64, "Mg–Al": 2.87, "Sr–Ge": 3.32}, "neighbours": {"Sr": "6 Ge at 3.32 Å, 2 Mg at 3.54 Å and 6 Al at 3.60 Å", "Mg": "6 Al at 2.87 Å, 6 Ge at 3.07 Å and 2 Sr at 3.54 Å", "Al": "4 Ge (1 at 2.64 and 3 at 2.69 Å), 3 Mg at 2.87 Å, 3 Al at 3.45 Å and 3 Sr at 3.60 Å", "Ge": "4 Al (1 at 2.64 and 3 at 2.69 Å), 3 Mg at 3.07 Å and 3 Sr at 3.32 Å"}, "lowest_mixture_of_other_formulas": [{"formula": "SrAl2Ge2", "space_group": "P-3m1", "share_of_atoms": 0.595, "formation_energy_eV_per_atom": -0.489, "structure_is_from": "the Materials Project"}, {"formula": "Mg2Ge", "space_group": "Fm-3m", "share_of_atoms": 0.214, "formation_energy_eV_per_atom": -0.351, "structure_is_from": "the Materials Project"}, {"formula": "SrAl4", "space_group": "I4/mmm", "share_of_atoms": 0.119, "formation_energy_eV_per_atom": -0.26, "structure_is_from": "the Materials Project"}, {"formula": "SrMgGe", "space_group": "P4/nmm", "share_of_atoms": 0.071, "formation_energy_eV_per_atom": -0.64, "structure_is_by_analogy": true}], "energy_above_that_mixture_meV_per_atom": 142}, "notes_on_the_results": {"notes": ["No moments survive from a start with parallel spins.", "Its electrons could fill whole bands, but these overlap the next by at least 1.94 eV."]}, "run_times": {"relaxation_and_ground_state": ["The learned potential PET-MAD, first guess at the structure, which DFT may not use (6 atoms): 15 s on 4 vCPUs (AMD EPYC).", "r²SCAN single point, 4 runs (6 atoms): from 6 s (288 k-points, light settings) to 18 s (100 k-points, spin-polarised) on 4 vCPUs (Intel Xeon), summing to 42 s.", "r²SCAN relaxation (6 atoms, 384 k-points, 5 steps): 12 s on 4 vCPUs (Intel Xeon).", "r²SCAN relaxation (6 atoms, 847 k-points, 5 steps): 12 s on 16 vCPUs (Intel Xeon).", "r²SCAN single point with band energies (6 atoms, 450 k-points, bands at 218 k-points): 14 s on 4 vCPUs (Intel Xeon).", "Together these used 8.7 vCPU-minutes."]}}